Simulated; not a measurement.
{"material": "amorphous La₀.₈Y₀.₂O₁.₀₉N₀.₂₇ on InAs", "family": "amorphous insulators on silicon, germanium and other cubic channels", "design": {"channel": "InAs", "host": "La", "guest": "Y", "share": 0.2, "nitrogen": 0.2}, "what": "one periodic stack of amorphous La₀.₈Y₀.₂O₁.₀₉N₀.₂₇ and InAs(001), with two interfaces", "formula": "In48La48Y12As40N18O75", "method": "A stack is periodic, with two abrupt interfaces on InAs(001), and has no native oxide, interlayer, hydrogen or fixed charge. Both of the channel's faces end in In. The insulator has just enough extra anions to take the electrons of the faces' cut bonds. The insulator was melted and quenched between the faces by the learned potential PET-MAD, with every mass set to 25 u, under restraints that keep the channel whole, its back bonds free of anions, the anions apart and the film unpolarised. Then r²SCAN relaxed it for up to about eight steps at one k-point, with the channel's inner planes held, and lined up the two sides by the potentials at their atoms. The insulator's edges are medians over 6 cells of the glass alone, which PET-MAD quenched and r²SCAN relaxed. They are from PBE0 with 1/ε∞ of exact exchange, in one snapshot of PET-MAD's zero-point and 300 K vibrations. The channel's edges are HSE06's at r²SCAN's lattice, with the valence edge raised as spin–orbit coupling raises r²SCAN's. The code is our DFT code, but for the channel's lattice and spin–orbit shift and the glass's ε∞, which are VASP's.", "check_against_measurements": {"summary": "This method failed its check, against internal photoemission from one group on 12 channels and photoemission from seven groups on silicon. Between channels, a change in the insulator's conduction edge over the channel's valence edge was 0.68 eV off (root mean square), where 0.5 was allowed and predicting no change gives 0.70. A change of insulator was 0.69 eV off for electrons, against 0.64, and 0.87 for holes, against 0.92. Without silica, both were about twice as far off as predicting no change. Against internal photoemission, the conduction edges of insulators other than silica lay 0.5 eV too low on silicon, on average, and 0.5 eV too high on germanium. Barriers for holes were 0.7 eV too high on average, and Al₂O₃'s and HfO₂'s on silicon 0.9 to 2.3 eV too high. Nine of the alloy channels weren't compared, SiGe among them. The channel's gap, which the barrier for electrons subtracts, is unchecked, as are the density, the permittivity and the bonds.", "properties": {}}, "caveats": ["The potential feels no long-range field, and it sets where the ions near the interface end up, and so the interface's dipole. Melting eight pairs again in r²SCAN moved their mean barriers by up to 0.7 eV, and the standard errors leave that out.", "A stack has a gap if r²SCAN gives it over 0.3 eV at its one k-point. The others are averaged in, and the mean is unsound if they are the majority.", "By our own rule, a cell is partly crystallised if its cations' strongest Bragg peak is over half a perfect crystal's. Glassy ones have 0.15 to 0.4 of it, and some lie between.", "The hybrid's gaps of these glasses can miss those of real films by about 2 eV either way. Silica's is 9.9 eV against a measured 8.9 (Afanas'ev and Stesmans, 2000)."], "this_stack": {"electron_barrier_ev": 2.484, "hole_barrier_ev": 0.566, "r2scan_gap_at_one_k_point_ev": 0.314}, "mean_of_all_stacks": {"electron_barrier_ev": 2.286, "hole_barrier_ev": 0.764, "percent_with_a_gap": 70.0}, "partly_crystallised": false, "strongest_bragg_peak_of_the_cations": 0.274, "mean_atom_of_the_channel_faces": {"bonds_to_insulator_anions": 1.688, "bonds_to_insulator_cations": 0.0, "bonds_along_the_face": 0.25, "share_with_under_four_bonds": 0.125}, "largest_force_left_ev_angstrom": 0.441, "quench_ps": 13.8, "structure_from_learned_potential": {"lattice_angstrom": [[12.219, 0.0, 0.0], [0.0, 12.219, 0.0], [0.0, 0.0, 36.473]], "sites_fractional": [["In", 0.0379, 0.0292, 0.4247], ["In", 0.2788, 0.2152, 0.4314], ["In", 0.9856, 0.4789, 0.4022], ["In", 0.2761, 0.771, 0.4244], ["In", 0.4768, 0.9801, 0.4141], ["In", 0.7846, 0.2798, 0.4169], ["In", 0.5623, 0.5651, 0.4164], ["In", 0.727, 0.7259, 0.4085], ["As", 0.15, 0.3653, 0.3815], ["As", 0.3803, 0.1302, 0.3759], ["As", 0.1341, 0.8805, 0.3821], ["As", 0.3798, 0.6259, 0.3802], ["As", 0.6312, 0.3854, 0.381], ["As", 0.8862, 0.1233, 0.3788], ["As", 0.6264, 0.8813, 0.3722], ["As", 0.8851, 0.6362, 0.3721], ["In", 0.0086, 0.2541, 0.3356], ["In", 0.2509, 0.0006, 0.3351], ["In", 0.0164, 0.7662, 0.334], ["In", 0.2557, 0.5031, 0.336], ["In", 0.5079, 0.2587, 0.3352], ["In", 0.7572, 0.0071, 0.3335], ["In", 0.4971, 0.7488, 0.334], ["In", 0.7501, 0.5006, 0.3334], ["As", 0.125, 0.125, 0.2931], ["As", 0.375, 0.375, 0.2931], ["As", 0.125, 0.625, 0.2931], ["As", 0.375, 0.875, 0.2931], ["As", 0.625, 0.125, 0.2931], ["As", 0.875, 0.375, 0.2931], ["As", 0.625, 0.625, 0.2931], ["As", 0.875, 0.875, 0.2931], ["In", 0.0, 0.0, 0.2513], ["In", 0.25, 0.25, 0.2513], ["In", 0.0, 0.5, 0.2513], ["In", 0.25, 0.75, 0.2513], ["In", 0.5, 0.0, 0.2513], ["In", 0.75, 0.25, 0.2513], ["In", 0.5, 0.5, 0.2513], ["In", 0.75, 0.75, 0.2513], ["As", 0.125, 0.375, 0.2094], ["As", 0.375, 0.125, 0.2094], ["As", 0.125, 0.875, 0.2094], ["As", 0.375, 0.625, 0.2094], ["As", 0.625, 0.375, 0.2094], ["As", 0.875, 0.125, 0.2094], ["As", 0.625, 0.875, 0.2094], ["As", 0.875, 0.625, 0.2094], ["In", 0.0, 0.25, 0.1675], ["In", 0.25, 0.0, 0.1675], ["In", 0.0, 0.75, 0.1675], ["In", 0.25, 0.5, 0.1675], ["In", 0.5, 0.25, 0.1675], ["In", 0.75, 0.0, 0.1675], ["In", 0.5, 0.75, 0.1675], ["In", 0.75, 0.5, 0.1675], ["As", 0.125, 0.125, 0.1256], ["As", 0.375, 0.375, 0.1256], ["As", 0.125, 0.625, 0.1256], ["As", 0.375, 0.875, 0.1256], ["As", 0.625, 0.125, 0.1256], ["As", 0.875, 0.375, 0.1256], ["As", 0.625, 0.625, 0.1256], ["As", 0.875, 0.875, 0.1256], ["In", 0.9996, 0.0007, 0.085], ["In", 0.2517, 0.2481, 0.085], ["In", 0.9976, 0.5001, 0.0836], ["In", 0.2541, 0.7461, 0.0835], ["In", 0.5017, 0.9972, 0.0837], ["In", 0.7529, 0.2492, 0.0844], ["In", 0.4954, 0.5053, 0.0835], ["In", 0.7518, 0.7475, 0.083], ["As", 0.1195, 0.3662, 0.0418], ["As", 0.376, 0.1236, 0.0402], ["As", 0.1268, 0.8745, 0.0415], ["As", 0.3708, 0.6266, 0.0352], ["As", 0.6332, 0.3851, 0.0426], ["As", 0.8803, 0.1267, 0.0402], ["As", 0.6234, 0.8719, 0.0385], ["As", 0.8759, 0.6214, 0.0359], ["In", 0.0185, 0.2304, 0.9952], ["In", 0.2077, 0.0385, 0.0057], ["In", 0.0004, 0.76, 0.9979], ["In", 0.2632, 0.4641, 0.0013], ["In", 0.5008, 0.2651, 0.0051], ["In", 0.7837, 0.9726, 0.0033], ["In", 0.5098, 0.7451, 0.9927], ["In", 0.7012, 0.5476, 0.0001], ["O", 0.685, 0.5166, 0.8073], ["O", 0.9151, 0.9455, 0.8782], ["O", 0.3675, 0.37, 0.8912], ["O", 0.58, 0.1938, 0.962], ["Y", 0.8579, 0.6585, 0.5641], ["La", 0.835, 0.8554, 0.6596], ["La", 0.7166, 0.332, 0.7867], ["O", 0.3749, 0.1686, 0.8172], ["O", 0.4642, 0.1562, 0.5318], ["La", 0.4978, 0.2936, 0.6874], ["N", 0.7355, 0.1998, 0.4642], ["O", 0.2094, 0.9168, 0.6287], ["N", 0.0012, 0.4824, 0.8879], ["La", 0.4975, 0.2478, 0.8609], ["O", 0.1179, 0.0867, 0.8393], ["O", 0.9738, 0.3725, 0.6932], ["La", 0.9049, 0.8324, 0.8241], ["N", 0.0243, 0.8064, 0.6773], ["La", 0.5812, 0.773, 0.6995], ["O", 0.6086, 0.3431, 0.5226], ["Y", 0.0883, 0.9835, 0.666], ["N", 0.3434, 0.8916, 0.8059], ["O", 0.3854, 0.2586, 0.7401], ["Y", 0.1916, 0.62, 0.7017], ["N", 0.1303, 0.1268, 0.9648], ["Y", 0.8137, 0.8728, 0.9184], ["O", 0.6318, 0.1685, 0.814], ["La", 0.0448, 0.0672, 0.7798], ["La", 0.3314, 0.9185, 0.7375], ["La", 0.3578, 0.5284, 0.6014], ["La", 0.0035, 0.4172, 0.7588], ["N", 0.3659, 0.3082, 0.4689], ["La", 0.9073, 0.5684, 0.6786], ["O", 0.5856, 0.0139, 0.4597], ["O", 0.5496, 0.4668, 0.5932], ["La", 0.1076, 0.3642, 0.6451], ["La", 0.0603, 0.0577, 0.901], ["O", 0.8906, 0.3924, 0.8136], ["O", 0.8933, 0.1798, 0.8887], ["O", 0.9144, 0.3766, 0.4411], ["O", 0.1879, 0.9048, 0.5205], ["O", 0.6979, 0.9394, 0.6991], ["O", 0.1465, 0.2583, 0.8927], ["O", 0.9267, 0.0212, 0.639], ["O", 0.0842, 0.5576, 0.6542], ["La", 0.2992, 0.296, 0.5395], ["O", 0.7572, 0.6907, 0.6968], ["O", 0.3948, 0.108, 0.8957], ["O", 0.3393, 0.5526, 0.8088], ["La", 0.381, 0.9847, 0.5356], ["O", 0.5655, 0.52, 0.8843], ["Y", 0.3725, 0.8152, 0.6292], ["O", 0.6207, 0.2141, 0.6463], ["La", 0.5405, 0.2116, 0.4777], ["O", 0.1963, 0.448, 0.9471], ["O", 0.8667, 0.6718, 0.624], ["O", 0.9156, 0.9224, 0.756], ["Y", 0.516, 0.5429, 0.8268], ["O", 0.8126, 0.4405, 0.7403], ["La", 0.765, 0.0808, 0.8506], ["Y", 0.7667, 0.0244, 0.4498], ["O", 0.9735, 0.3248, 0.6055], ["N", 0.3053, 0.4169, 0.6822], ["Y", 0.0452, 0.8035, 0.7392], ["La", 0.1964, 0.474, 0.8766], ["La", 0.2227, 0.1941, 0.7131], ["N", 0.3941, 0.8705, 0.448], ["N", 0.1389, 0.1425, 0.4552], ["La", 0.7475, 0.0232, 0.7537], ["O", 0.3807, 0.4973, 0.5351], ["La", 0.8395, 0.5438, 0.8555], ["La", 0.208, 0.7254, 0.528], ["O", 0.6458, 0.1629, 0.8922], ["O", 0.4997, 0.3661, 0.8081], ["La", 0.3025, 0.1069, 0.6166], ["La", 0.3111, 0.3689, 0.7898], ["La", 0.3245, 0.4987, 0.4728], ["N", 0.9987, 0.2302, 0.5243], ["Y", 0.5034, 0.16, 0.7717], ["O", 0.4019, 0.1382, 0.6736], ["O", 0.0879, 0.6908, 0.9551], ["O", 0.5143, 0.847, 0.528], ["La", 0.7558, 0.6206, 0.7606], ["La", 0.8036, 0.3068, 0.5164], ["La", 0.0105, 0.2862, 0.8479], ["La", 0.5604, 0.0235, 0.6562], ["N", 0.1622, 0.0107, 0.7257], ["O", 0.23, 0.7497, 0.7441], ["La", 0.5728, 0.26, 0.5828], ["La", 0.7868, 0.3042, 0.6871], ["O", 0.0786, 0.8227, 0.801], ["La", 0.0326, 0.4441, 0.5534], ["La", 0.252, 0.7788, 0.9299], ["Y", 0.2924, 0.0288, 0.8464], ["La", 0.5538, 0.7992, 0.4718], ["O", 0.0276, 0.608, 0.733], ["O", 0.3057, 0.7073, 0.5818], ["O", 0.7431, 0.4554, 0.661], ["N", 0.5969, 0.6202, 0.9632], ["O", 0.2233, 0.6676, 0.4671], ["La", 0.5475, 0.8588, 0.8061], ["Y", 0.0948, 0.0623, 0.5101], ["La", 0.2463, 0.7328, 0.8099], ["O", 0.7597, 0.1948, 0.5687], ["La", 0.0108, 0.498, 0.949], ["O", 0.3066, 0.6274, 0.8995], ["La", 0.4391, 0.5044, 0.9297], ["O", 0.5899, 0.7243, 0.7612], ["Y", 0.057, 0.3033, 0.4718], ["O", 0.7512, 0.0305, 0.9497], ["O", 0.8778, 0.6574, 0.8074], ["La", 0.9156, 0.8085, 0.4892], ["N", 0.9432, 0.9862, 0.4721], ["O", 0.6488, 0.9097, 0.8939], ["N", 0.2592, 0.4348, 0.7112], ["O", 0.1024, 0.2453, 0.7601], ["O", 0.2066, 0.9233, 0.8932], ["N", 0.6428, 0.2381, 0.731], ["O", 0.7932, 0.7167, 0.8873], ["O", 0.8697, 0.1414, 0.7956], ["O", 0.1565, 0.4197, 0.5008], ["La", 0.656, 0.596, 0.6277], ["La", 0.5828, 0.5269, 0.5317], ["La", 0.6578, 0.8639, 0.5688], ["O", 0.2627, 0.6894, 0.6551], ["O", 0.4374, 0.8862, 0.6827], ["O", 0.6622, 0.8505, 0.6308], ["O", 0.2317, 0.1191, 0.5512], ["O", 0.4491, 0.8222, 0.9442], ["N", 0.8318, 0.8297, 0.5414], ["La", 0.9255, 0.1552, 0.5896], ["O", 0.917, 0.3291, 0.9629], ["O", 0.5204, 0.716, 0.8442], ["O", 0.0484, 0.6592, 0.5571], ["La", 0.5455, 0.0272, 0.9304], ["O", 0.1435, 0.4051, 0.8181], ["O", 0.7353, 0.9243, 0.8085], ["La", 0.7683, 0.2192, 0.9394], ["O", 0.7531, 0.8302, 0.4551], ["O", 0.39, 0.3666, 0.9759], ["La", 0.2789, 0.2434, 0.9331], ["O", 0.667, 0.6687, 0.568], ["O", 0.5242, 0.9901, 0.7565], ["O", 0.1483, 0.1647, 0.6542], ["O", 0.1999, 0.4264, 0.589], ["La", 0.5973, 0.7186, 0.9002], ["O", 0.497, 0.6697, 0.6466], ["N", 0.8516, 0.4919, 0.5354], ["O", 0.3866, 0.2771, 0.5968], ["N", 0.4483, 0.9788, 0.6006], ["O", 0.51, 0.59, 0.4718], ["La", 0.1043, 0.7283, 0.622], ["O", 0.8837, 0.8605, 0.974]]}, "structure_after_r2scan": {"lattice_angstrom": [[12.219, 0.0, 0.0], [0.0, 12.219, 0.0], [0.0, 0.0, 36.473]], "sites_fractional": [["In", 0.033, 0.0304, 0.4268], ["In", 0.273, 0.2184, 0.4334], ["In", 0.9855, 0.48, 0.4034], ["In", 0.2742, 0.7692, 0.4247], ["In", 0.4777, 0.9801, 0.4147], ["In", 0.7782, 0.2792, 0.4189], ["In", 0.5587, 0.5673, 0.4169], ["In", 0.7222, 0.7286, 0.408], ["As", 0.1475, 0.3649, 0.3809], ["As", 0.3765, 0.1304, 0.3774], ["As", 0.1305, 0.8812, 0.3831], ["As", 0.3769, 0.6257, 0.3794], ["As", 0.6289, 0.386, 0.381], ["As", 0.8839, 0.125, 0.3794], ["As", 0.6245, 0.8841, 0.3709], ["As", 0.8827, 0.6355, 0.3728], ["In", 0.007, 0.2535, 0.3363], ["In", 0.25, 0.9996, 0.3365], ["In", 0.0147, 0.7646, 0.3349], ["In", 0.2542, 0.502, 0.3361], ["In", 0.5065, 0.2568, 0.3366], ["In", 0.7587, 0.0085, 0.334], ["In", 0.4959, 0.7486, 0.3345], ["In", 0.7499, 0.4999, 0.3342], ["As", 0.125, 0.125, 0.2931], ["As", 0.375, 0.375, 0.2931], ["As", 0.125, 0.625, 0.2931], ["As", 0.375, 0.875, 0.2931], ["As", 0.625, 0.125, 0.2931], ["As", 0.875, 0.375, 0.2931], ["As", 0.625, 0.625, 0.2931], ["As", 0.875, 0.875, 0.2931], ["In", 0.0, 0.0, 0.2513], ["In", 0.25, 0.25, 0.2513], ["In", 0.0, 0.5, 0.2513], ["In", 0.25, 0.75, 0.2513], ["In", 0.5, 0.0, 0.2513], ["In", 0.75, 0.25, 0.2513], ["In", 0.5, 0.5, 0.2513], ["In", 0.75, 0.75, 0.2513], ["As", 0.125, 0.375, 0.2094], ["As", 0.375, 0.125, 0.2094], ["As", 0.125, 0.875, 0.2094], ["As", 0.375, 0.625, 0.2094], ["As", 0.625, 0.375, 0.2094], ["As", 0.875, 0.125, 0.2094], ["As", 0.625, 0.875, 0.2094], ["As", 0.875, 0.625, 0.2094], ["In", 0.0, 0.25, 0.1675], ["In", 0.25, 0.0, 0.1675], ["In", 0.0, 0.75, 0.1675], ["In", 0.25, 0.5, 0.1675], ["In", 0.5, 0.25, 0.1675], ["In", 0.75, 0.0, 0.1675], ["In", 0.5, 0.75, 0.1675], ["In", 0.75, 0.5, 0.1675], ["As", 0.125, 0.125, 0.1256], ["As", 0.375, 0.375, 0.1256], ["As", 0.125, 0.625, 0.1256], ["As", 0.375, 0.875, 0.1256], ["As", 0.625, 0.125, 0.1256], ["As", 0.875, 0.375, 0.1256], ["As", 0.625, 0.625, 0.1256], ["As", 0.875, 0.875, 0.1256], ["In", 0.9983, 0.0006, 0.085], ["In", 0.2493, 0.251, 0.085], ["In", 0.9915, 0.507, 0.0826], ["In", 0.252, 0.7458, 0.0835], ["In", 0.5035, 0.996, 0.084], ["In", 0.7435, 0.2572, 0.0831], ["In", 0.4982, 0.5023, 0.0821], ["In", 0.7544, 0.7433, 0.0824], ["As", 0.1114, 0.3628, 0.0436], ["As", 0.3752, 0.1225, 0.0431], ["As", 0.122, 0.8701, 0.0424], ["As", 0.3624, 0.62, 0.0371], ["As", 0.6396, 0.3982, 0.041], ["As", 0.8725, 0.1225, 0.0426], ["As", 0.6205, 0.8664, 0.0409], ["As", 0.8604, 0.6116, 0.0368], ["In", 0.0148, 0.219, 0.9981], ["In", 0.208, 0.0359, 0.0092], ["In", 0.9879, 0.7507, 0.0013], ["In", 0.251, 0.4597, 0.0011], ["In", 0.4982, 0.2702, 0.0101], ["In", 0.7785, 0.9667, 0.0051], ["In", 0.4996, 0.743, 0.9962], ["In", 0.7127, 0.5306, 0.9781], ["O", 0.6609, 0.5083, 0.8092], ["O", 0.8889, 0.9294, 0.8808], ["O", 0.3467, 0.371, 0.8909], ["O", 0.5736, 0.1908, 0.9682], ["Y", 0.8462, 0.6556, 0.5647], ["La", 0.8232, 0.8496, 0.6611], ["La", 0.7017, 0.3227, 0.79], ["O", 0.3508, 0.164, 0.8216], ["O", 0.4559, 0.1576, 0.5352], ["La", 0.4794, 0.2867, 0.6921], ["N", 0.7327, 0.2014, 0.4664], ["O", 0.197, 0.912, 0.632], ["N", 0.9767, 0.4803, 0.8917], ["La", 0.4818, 0.2402, 0.8641], ["O", 0.0942, 0.0434, 0.8391], ["O", 0.9706, 0.3643, 0.6979], ["La", 0.9004, 0.8297, 0.8239], ["N", 0.0114, 0.8041, 0.6794], ["La", 0.5666, 0.77, 0.7002], ["O", 0.6014, 0.3413, 0.5256], ["Y", 0.0743, 0.9815, 0.6686], ["N", 0.332, 0.8966, 0.807], ["O", 0.3633, 0.242, 0.7435], ["Y", 0.1841, 0.6069, 0.7017], ["N", 0.1257, 0.1164, 0.9686], ["Y", 0.7878, 0.8591, 0.9213], ["O", 0.61, 0.1593, 0.8189], ["La", 0.024, 0.0757, 0.782], ["La", 0.3175, 0.9276, 0.7382], ["La", 0.3487, 0.5395, 0.6048], ["La", 0.9875, 0.4187, 0.7641], ["N", 0.3657, 0.3084, 0.4696], ["La", 0.8954, 0.5648, 0.6821], ["O", 0.5827, 0.0141, 0.4606], ["O", 0.5383, 0.4662, 0.5955], ["La", 0.0992, 0.3655, 0.6458], ["La", 0.0401, 0.042, 0.9021], ["O", 0.8681, 0.3898, 0.818], ["O", 0.8744, 0.1679, 0.8926], ["O", 0.9096, 0.3772, 0.4402], ["O", 0.1814, 0.9072, 0.5219], ["O", 0.6898, 0.9375, 0.6999], ["O", 0.1295, 0.2109, 0.893], ["O", 0.916, 0.0155, 0.6396], ["O", 0.0678, 0.556, 0.6563], ["La", 0.2934, 0.2971, 0.5426], ["O", 0.7422, 0.6846, 0.6991], ["O", 0.3828, 0.1079, 0.9009], ["O", 0.3097, 0.5364, 0.8225], ["La", 0.3731, 0.9848, 0.5402], ["O", 0.5649, 0.5061, 0.8852], ["Y", 0.3564, 0.8159, 0.6315], ["O", 0.6053, 0.2128, 0.6504], ["La", 0.5358, 0.2091, 0.4815], ["O", 0.182, 0.4372, 0.9481], ["O", 0.857, 0.6701, 0.625], ["O", 0.9113, 0.9113, 0.763], ["Y", 0.4935, 0.5272, 0.8309], ["O", 0.7981, 0.4339, 0.7429], ["La", 0.7463, 0.0722, 0.8542], ["Y", 0.7648, 0.0267, 0.4525], ["O", 0.9673, 0.3307, 0.6057], ["N", 0.261, 0.4191, 0.6947], ["Y", 0.0403, 0.7955, 0.7413], ["La", 0.1998, 0.4941, 0.8775], ["La", 0.1982, 0.2033, 0.7149], ["N", 0.397, 0.8651, 0.4466], ["N", 0.1335, 0.1441, 0.4569], ["La", 0.729, 0.0166, 0.7564], ["O", 0.3728, 0.4992, 0.5357], ["La", 0.7959, 0.5445, 0.8607], ["La", 0.2, 0.7275, 0.5292], ["O", 0.6318, 0.1617, 0.8964], ["O", 0.479, 0.3538, 0.8097], ["La", 0.2888, 0.1077, 0.62], ["La", 0.2813, 0.344, 0.7964], ["La", 0.3191, 0.4989, 0.4744], ["N", 0.9921, 0.2293, 0.5259], ["Y", 0.4849, 0.1546, 0.7759], ["O", 0.3876, 0.1314, 0.6764], ["O", 0.0852, 0.6854, 0.9606], ["O", 0.5031, 0.8457, 0.5294], ["La", 0.7336, 0.6151, 0.7638], ["La", 0.7956, 0.3072, 0.5208], ["La", 0.9849, 0.308, 0.8609], ["La", 0.5485, 0.0213, 0.6585], ["N", 0.1434, 0.0146, 0.7282], ["O", 0.2266, 0.7485, 0.7419], ["La", 0.5632, 0.2624, 0.5872], ["La", 0.7734, 0.3016, 0.6915], ["O", 0.0712, 0.7761, 0.803], ["La", 0.0298, 0.4488, 0.5542], ["La", 0.2456, 0.7794, 0.9371], ["Y", 0.2716, 0.0194, 0.8493], ["La", 0.5526, 0.7992, 0.4742], ["O", 0.0169, 0.6036, 0.7349], ["O", 0.3035, 0.7156, 0.5807], ["O", 0.7365, 0.4513, 0.6631], ["N", 0.5704, 0.6242, 0.9634], ["O", 0.22, 0.6688, 0.4674], ["La", 0.5328, 0.8519, 0.8072], ["Y", 0.0895, 0.0645, 0.5123], ["La", 0.2477, 0.7259, 0.8072], ["O", 0.7523, 0.1964, 0.5731], ["La", 0.9921, 0.49, 0.9516], ["O", 0.3275, 0.6283, 0.9108], ["La", 0.4454, 0.4892, 0.9338], ["O", 0.5709, 0.7193, 0.7618], ["Y", 0.0462, 0.3022, 0.4739], ["O", 0.7352, 0.021, 0.9531], ["O", 0.8394, 0.659, 0.8136], ["La", 0.9108, 0.8071, 0.4907], ["N", 0.9396, 0.9856, 0.4737], ["O", 0.6225, 0.9042, 0.8979], ["N", 0.2329, 0.433, 0.7272], ["O", 0.0936, 0.2506, 0.7666], ["O", 0.1978, 0.916, 0.8989], ["N", 0.6222, 0.2341, 0.7349], ["O", 0.7506, 0.7035, 0.8952], ["O", 0.8405, 0.1384, 0.7942], ["O", 0.1522, 0.4172, 0.5015], ["La", 0.6467, 0.5929, 0.6303], ["La", 0.5707, 0.5248, 0.5337], ["La", 0.6442, 0.8557, 0.5715], ["O", 0.2523, 0.6752, 0.6519], ["O", 0.4219, 0.8842, 0.6844], ["O", 0.6451, 0.8363, 0.6338], ["O", 0.223, 0.121, 0.5536], ["O", 0.4259, 0.8456, 0.9553], ["N", 0.8151, 0.8249, 0.5406], ["La", 0.9196, 0.1569, 0.5932], ["O", 0.9215, 0.3093, 0.9632], ["O", 0.4895, 0.7046, 0.8439], ["O", 0.0375, 0.6622, 0.5578], ["La", 0.5286, 0.0272, 0.9358], ["O", 0.126, 0.3981, 0.8282], ["O", 0.7185, 0.9186, 0.8115], ["La", 0.7576, 0.2137, 0.9432], ["O", 0.7507, 0.8293, 0.4543], ["O", 0.3786, 0.3587, 0.9799], ["La", 0.259, 0.2385, 0.9333], ["O", 0.6578, 0.6623, 0.5697], ["O", 0.5188, 0.9866, 0.7582], ["O", 0.129, 0.1624, 0.6539], ["O", 0.1926, 0.4328, 0.5918], ["La", 0.5562, 0.7209, 0.9018], ["O", 0.4835, 0.6598, 0.65], ["N", 0.847, 0.4903, 0.5362], ["O", 0.374, 0.2756, 0.601], ["N", 0.4361, 0.9776, 0.6035], ["O", 0.5066, 0.5895, 0.4721], ["La", 0.0875, 0.7252, 0.6242], ["O", 0.876, 0.8542, 0.9757]]}, "definitions": "The barrier for holes is the channel's valence edge less the insulator's, and that for electrons is the insulator's conduction edge less the channel's. By our own rule, the glass's valence edge passes over one filled level for every 20 anions, which in oxides usually puts it 0.2 to 0.7 eV under the highest, and with nitrogen can put it further. Its conduction edge passes over up to as many empty levels that are spread over fewer than ten atoms.", "run_times": ["r²SCAN and HSE06 on the channel's crystal in our DFT code (8 atoms): 52 s on 16 vCPUs (AMD EPYC).", "melt, quench and vibrations of the glass with PET-MAD, 6 runs (92 atoms): 670 to 2,050 s each on 4 vCPUs (AMD EPYC, Intel Xeon).", "r²SCAN relaxation of the glass in our DFT code, 6 runs (92 atoms): 387 to 1,083 s each on 16 vCPUs (AMD EPYC, Intel Xeon).", "levels of the glass in our DFT code, once with HSE06 and twice with dielectric-dependent PBE0, 6 runs (92 atoms): 293 to 588 s each on 16 vCPUs (AMD EPYC, Intel Xeon).", "melt and quench of the insulator on the channel with PET-MAD, 10 runs (241 atoms): 546 to 1,557 s each on 16 vCPUs (AMD EPYC, Intel Xeon).", "r²SCAN relaxation of the stack in our DFT code, 10 runs (241 atoms): 562 to 1,606 s each on 16 vCPUs (AMD EPYC, Intel Xeon)."]}